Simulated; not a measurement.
{"formula": "BaZn(SO4)2", "space_group": "P-3", "property": "band gap", "method": {"name": "HSE06, without phonons or spin–orbit coupling, but for the values that name the coupling", "program": "dft"}, "notes": ["HSE06's band edges were sought on its k-mesh, at points where the ground state's bands lie at or near their edges, and where its own levels pointed to a narrower gap. So a place that symmetry doesn't fix is usually taken from those bands, and is only rough.", "Coordinates of k are in the reciprocal axes of the conventional cell."], "structure": {"cell": {"a": 4.948, "c": 7.542}, "sites": [["Ba", "1a", 0, 0, 0], ["Zn", "1b", 0, 0, 0.5], ["S", "2d", "1/3", "2/3", 0.2684], ["O", "2d", "1/3", "2/3", 0.0711], ["O", "6g", 0.0791, 0.3592, 0.3278]], "relaxed_in": "r²SCAN", "starting_structure": "a calculated one from the Alexandria database"}, "values": {"band_gap_eV": 7.36, "gap_type": "indirect", "valence_top_at": "A", "conduction_bottom_at": "Γ", "least_direct_gap_eV": 7.66, "least_direct_gap_at": "near k = (0, 0, 0.12)", "band_gap_with_spin_orbit_eV": 7.35}, "ground_state": {"method": "r²SCAN", "program": "dft", "energy_above_hull_meV_per_atom": 9, "band_gap_eV": 6.07, "magnetic_order": "none"}, "notes_on_the_results": {"notes": ["The gap with spin–orbit coupling is HSE06's, less the 0.01 eV that the coupling takes from the gap in r²SCAN on this structure."], "on_the_method": {"known_error": "In our tests on 19 crystals other than halides to which it gave over 6 eV, HSE06 missed the measured gap, mostly an edge of absorption, by 0.65 eV on average, and was usually too narrow."}}, "run_times": {"this_property": ["HSE06 single point with band energies (12 atoms, 36 k-points, bands at 4 k-points): 11 s on 16 vCPUs (AMD EPYC).", "r²SCAN+SOC single point with band energies (12 atoms, 75 k-points, with a search for the band edges over many further k-points): 9 s on 16 vCPUs (AMD EPYC).", "Together these used 5.3 vCPU-minutes.", "Of these, the runs added for a study of the band edges with spin–orbit coupling (methods run: r²SCAN+SOC) used 2.4 vCPU-minutes.", "A calculation may also rest on runs that weren't added for it."]}}